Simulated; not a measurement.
{"formula": "CaF2", "space_group": "Fm-3m", "property": "the optical frequencies, with the atoms that move in each", "method": {"name": "lattice dynamics at Γ, starting from the crystal as relaxed in PBE", "program": "our DFT code", "run_in": "PBE", "as_run": ["Our DFT code calculated the vibrations at Γ by perturbation theory in PBE, for the relaxed crystal."], "in_general": "The harmonic frequencies at the zone centre of the primitive cell are calculated in the ground state's own method and magnetic order, for a metal or an insulator. They leave out the longitudinal shift, anharmonicity and the rest of the zone, so they can't show that a crystal is stable. Against 15 or more crystals' measurements, r²SCAN's and HSE06's highest frequency was typically 2 or 3% off, more if soft. Our DFT code gives the force constants, or VASP the forces on displaced atoms, from which our own scripts take them. The scripts impose the crystal's symmetry and the acoustic sum rule, and find the modes."}, "notes": ["Our DFT code calculated the vibrations at Γ by perturbation theory in PBE, for the relaxed crystal."], "values": {"lowest_optical_vibration_at_Γ_in_cm⁻¹": 228, "highest_vibration_at_Γ_without_the_longitudinal_shift_in_cm⁻¹": 306}, "structure": {"cell": {"a": 5.51}, "sites": [["Ca", "4a", 0, 0, 0], ["F", "8c", 0.25, 0.25, 0.25]], "relaxed_in": "PBE", "starting_structure": "a measured one from the Crystallography Open Database"}, "notes_on_the_results": {"notes": ["Optical vibrations at Γ in cm⁻¹, each with the element that has the largest share of its kinetic energy: 228 (×3, 51% F), 306 (×3, 100% F). In a polar crystal these are the transverse frequencies.", "Each element's frequency in cm⁻¹, if one of its atoms moved in every primitive cell, all in step, with the other atoms held, as a root mean square over sites and directions: Ca 159 and F 245. That leaves out the forces between an atom and its own copies, the nearest 3.9 Å away, so an atom that moved alone could be far faster. The root mean square of all the frequencies at Γ, with the three acoustic ones as zero, is 220 cm⁻¹."]}, "run_times": {"this_calculation": ["Our DFT code, PBE DFPT Γ-point phonons with their ground state (3 atoms, 6×6×6 k-mesh): 2 s on 4 vCPUs (Intel Xeon)."]}}